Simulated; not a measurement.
{"formula": "Na2CuInF7", "space_group": "Pnma", "property": "relaxed structure and formation energy", "method": {"name": "r²SCAN", "program": "dft", "known_error": "On oxides and halides in our tests, it missed measured formation enthalpies by 0.07 eV per atom and volumes by 1% on average. Its competing phases and elements may have used any of our builds. Put on one zero, their energies agreed within 0.13 meV per atom in nine of ten, but about one magnetic run in fifty ended in another state."}, "notes": ["The hull is built from a list of measured and predicted phases of these elements, in the same method. Most of those were relaxed by a learned potential and then loosely by DFT, which in a few left the potential's cell as it was.", "In our tests the cohesive energies of 22 transition metals missed by 0.4 eV per atom on average, and a compound carries its elements' errors in proportion.", "A label such as Na1 counts that element's sites, in the structure's order.", "The formation energy is relative to bcc Na, fcc Cu, tetragonal In and F₂ molecules.", "Our list of phases has no other structure of this formula, so none was compared.", "r²SCAN can choose the wrong magnetic order, or give one to a crystal that really has none."], "caution": "Some of these results are doubtful; see the notes after them.", "values": {"formation_energy_eV_per_atom": -2.633, "energy_above_hull_meV_per_atom": 2, "cohesive_energy_eV_per_atom": 3.96, "band_gap_eV": 1.36, "gap_is_direct": false, "least_direct_gap_eV": 1.41, "density_g_per_cm3": 4.17, "volume_Å3_per_atom": 12.94, "magnetic_order": "antiferromagnetic", "kind_of_order_is_decided_in_this_method": true, "net_moment_μB_per_formula_unit": 0.0, "dimensions_of_bonding": 3, "is_polar": false, "nearest_neighbours_Å": {"Cu–F": 1.88, "In–F": 2.06, "Na–F": 2.26}, "neighbours": {"Na1": "8 F (6 at 2.32 to 2.45 and 2 at 3.01 Å)", "Na2": "7 F at 2.26 to 2.45 Å", "Cu": "6 F (2 at 1.88, 2 at 1.94 and 2 at 2.23 Å) [CuF₆ octahedron, uneven bonds, angles 76 to 104°]", "In": "7 F (6 at 2.06 to 2.14 and 1 at 2.48 Å)", "F1": "2 Cu at 1.94 Å (136° apart), 1 Na at 2.45 Å and 1 In at 2.48 Å", "F2 and F3": "1 In at 2.06 to 2.10 Å and 3 Na at 2.26 to 2.45 Å", "F4": "1 In at 2.10 Å, 1 Cu at 2.23 Å and 2 Na at 2.31 and 2.37 Å", "F5": "1 Cu at 1.88 Å, 1 In at 2.14 Å (Cu–F–In 146°) and 2 Na at 2.44 and 3.01 Å"}, "shortest_distances_of_other_pairs_Å": {"Na–In": 3.46, "Na–Cu": 3.47, "Cu–In": 3.54, "Na–Na": 3.61, "Cu–Cu": 3.61}, "lowest_mixture_of_other_formulas": [{"formula": "NaInF4", "space_group": "P2_1", "share_of_atoms": 0.545, "formation_energy_eV_per_atom": -2.9, "structure_is_from": "our own calculations"}, {"formula": "NaCuF3", "space_group": "P-1", "share_of_atoms": 0.455, "formation_energy_eV_per_atom": -2.317, "structure_is_from": "the Materials Project"}], "energy_above_that_mixture_meV_per_atom": 2}, "structure": {"cell": {"a": 10.341, "b": 7.21, "c": 7.636}, "sites": [["Na", "4a", 0, 0, 0], ["Na", "4c", 0.2377, 0.25, 0.2822], ["Cu", "4b", 0, 0, 0.5], ["In", "4c", 0.2237, 0.25, 0.7585], ["F", "4c", 0.0697, 0.25, 0.5092], ["F", "4c", 0.1413, 0.25, 0.0102], ["F", "4c", 0.3424, 0.25, 0.5421], ["F", "8d", 0.1236, -0.0029, 0.7386], ["F", "8d", 0.1372, 0.5494, 0.3452]], "relaxed_in": "r²SCAN", "before_relaxation": {"source": "a calculated one from the Materials Project", "space_group": "Pnma", "cell": {"a": 10.73, "b": 7.361, "c": 7.836}, "sites": [["Na", "4a", 0, 0, 0], ["Na", "4c", 0.2378, 0.25, 0.2825], ["Cu", "4b", 0, 0, 0.5], ["In", "4c", 0.2327, 0.25, 0.7745], ["F", "4c", 0.0331, 0.25, 0.4602], ["F", "4c", 0.1415, 0.25, 0.017], ["F", "4c", 0.3331, 0.25, 0.5444], ["F", "8d", 0.1222, 0.0186, 0.7346], ["F", "8d", 0.1402, 0.5455, 0.3497]]}}, "notes_on_the_results": {"notes": ["DFT reaches this structure both by itself and after a learned potential has taken the relaxation's first steps. No distortion of lower symmetry was looked for, except any that an order of spins or orbitals brings, so the crystal may be unstable against one.", "The crystal's relaxation moved far from the starting structure.", "Through its 8 F, Na1 shares edges with 6 Na, 2 Cu and 4 In. Through its 7 F, Na2 shares edges with 4 Na, 2 Cu and 3 In, and corners with 2 Cu and 1 In. Through its 6 F, Cu shares edges with 4 Na and 2 In, and corners with 2 Na, 2 Cu (Cu–F–Cu 136°) and 2 In. Through its 7 F, In shares edges with 7 Na and 2 Cu, and corners with 1 Na and 2 Cu.", "The band gap is indirect, from Γ to the zone-boundary point k = (0, 0.5, 0). The least direct gap lies at the zone-boundary point k = (0, 0.5, 0). Here k is in the reciprocal axes of the conventional cell.", "Without a U, the gap in r²SCAN of a compound with moments on an open d shell can be several times too narrow."]}, "run_times": {"relaxation_and_ground_state": ["The learned potential PET-MAD, first guess at the structure, which DFT may not use (44 atoms): 12 s on 4 vCPUs (AMD EPYC).", "r²SCAN single point, 20 runs: from 7 s (44 atoms, 36 k-points, light settings) to 61 s (44 atoms, 96 k-points, spin-polarised) on 16 vCPUs (AMD EPYC), summing to 10 min.", "r²SCAN relaxation, 3 runs (44 atoms, spin-polarised): from 39 s (3×3×3 k-mesh, 8 steps) to 79 s (72 k-points, 6 steps) on 16 vCPUs (AMD EPYC), summing to 2.7 min.", "r²SCAN single point with band energies, 2 runs (44 atoms, 72 k-points, spin-polarised): 40 s (bands at 10 k-points) and 61 s (bands at 53 k-points) on 16 vCPUs (AMD EPYC).", "Together these used 3.8 vCPU-hours."]}}